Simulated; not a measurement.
{"material": "amorphous SiO₂/largely crystalline HfO₂ with an oxide layer of 75% Al and 25% Ac", "family": "dipole layers between amorphous silica and largely crystalline hafnia", "design": {"dopant": "Ac", "codopant": "Al", "share": 75}, "added_cations_1e14_per_cm2": {"Ac": 1.81, "Al": 5.44}, "method": "Learned potentials made this structure. NEP89 quenched the two films, and PET-MAD relaxed them, and then, with every mass set to 25 u, melted the middle of the stack at 5000 K, held it at 3200 K for 4.5 ps, cooled it to 1400 K in 9 ps and then to 100 K, and relaxed it. r²SCAN at 500 eV (PAW, Γ point, dipole correction) then relaxed it for up to 12 steps, towards 0.12 eV/Å. Atoms tagged 0 stayed where the potentials put them, and those tagged 2 moved as one body. The undoped stacks' and crystalline oxides' values were calculated beforehand in the DFT code, with the same PAW files. A threshold shift is the vacuum step of a blank, which is the same stack with a layer of HfO₂, less this stack's.", "check_against_measurements": "This method missed its check: for six elements, differences between mean shifts were 0.32 V off, where 0.25 was allowed and predicting no change gives 0.44. That supports a large change's direction, and not its size. The other quantities are unchecked. No measured shift was compared for Ac. Measured with Al alone, in other stacks: +40 mV for each 10¹⁴/cm² (Suarez-Segovia et al., IEEE Electron Device Letters), and +0.12 V for 0.56 nm of its oxide (Zheng et al., IEEE Transactions on Electron Devices, 2022).", "limits": "There is no silicon channel, gate metal or fixed charge, and the layer was put at the interface by hand. The potentials have no explicit long-range electrostatics. PET-MAD's energies favour large dipoles more than r²SCAN's do, so it probably exaggerates differences between layers. The slab's free faces can set its gap. The melt's height is fixed by an assumed volume for each oxide, which the added thickness mostly repeats.", "note": "This is one small glass. Its step scatters from glass to glass by 0.6 to 1.2 V, depending on the layer, so only the mean of many is a prediction. A state's shares are as the DFT code divides it among the atoms, and another division would give other shares.", "zero_of_the_shifts": "The blank only adds HfO₂ to HfO₂, which should shift nothing, yet its vacuum step lies 0.26 ± 0.05 V from that of the stack with no layer, for an unknown cause. So the zero of these shifts is unsure by about that much, and those from the blank were mostly more negative than the measured ones. This layer's mean shift is negative from the blank and positive from the stack with no layer, so the calculation doesn't show which way it moves a threshold.", "threshold_shift_of_all_cells_V": {"mean": -0.082, "standard_error": 0.082, "cells": 128, "mean_from_the_stack_with_no_layer": 0.183}, "r2SCAN": {"vacuum_step_hafnia_less_silica_eV": -1.71, "slab_gap_eV": 4.206, "highest_filled_state_shares": {"O": 0.95, "Si": 0.02, "Hf": 0.01, "Al": 0.0, "Ac": 0.01}, "lowest_empty_state_shares": {"O": 0.4, "Si": 0.0, "Hf": 0.6, "Al": 0.0, "Ac": 0.0}, "threshold_shift_V": 0.42, "largest_force_left_eV_per_angstrom": 0.086, "dopants": {"Ac": {"effective_coordination_number": 5.86, "oxygen_bond_angstrom": 2.545, "share_of_its_oxygens_on_Si": 0.42, "share_of_its_oxygens_on_Hf": 0.42}, "Al": {"effective_coordination_number": 4.14, "oxygen_bond_angstrom": 1.791, "share_of_its_oxygens_on_Si": 0.21, "share_of_its_oxygens_on_Hf": 0.58}}, "Si_O_Si_bridges": 43, "oxygens_on_one_Si": 9, "O_O_bonds": 0}, "structure_from_the_learned_potentials": {"cell_angstrom": [10.5, 10.5, 29.0], "elements": "O Si O Si O O O Si Si Si Si O O O O O O O Si O O O O O O O O Si Si O O O Si Si Si Si O O O O O Si O Si Si O O Si O O O Si Si Si O O Si O O O O O O O O O O Si Si O O Si O O O Hf Hf O O O O Hf Hf O O Hf O O O Hf Hf O Hf O O O O O O Hf Hf Hf O Hf Hf O O O O O O O O O Hf Hf Hf O O O O Hf Hf O O O Hf O O Hf O Hf Hf O Hf O O O O Hf O O O O O O O Al O Al Al O O Al Al O O Al Ac O Ac O O O", "tags": "00011100100010000111001100100010110000110000111000011111110011111011111012211122112222122111112111222211121111111112222122222211112121212212222211111111111111111111", "positions_angstrom": [[5.39, 8.342, 6.009], [2.246, 3.444, 6.093], [2.34, 6.485, 8.077], [4.182, 9.62, 11.431], [8.916, 5.251, 10.84], [4.698, 0.566, 12.073], [1.194, 2.421, 5.375], [0.856, 8.887, 6.591], [8.232, 4.214, 11.885], [4.861, 2.137, 6.707], [2.404, 6.354, 6.448], [0.125, 1.775, 7.7], [9.758, 8.931, 10.386], [1.341, 10.381, 6.154], [5.27, 7.155, 8.324], [6.27, 3.005, 6.719], [5.158, 4.375, 8.568], [3.899, 2.918, 10.644], [1.903, 0.779, 11.041], [4.55, 5.983, 12.509], [3.773, 2.955, 5.8], [7.704, 4.504, 8.603], [7.805, 1.103, 15.382], [4.514, 7.562, 14.753], [3.962, 6.274, 6.079], [1.108, 8.76, 8.189], [1.608, 7.871, 10.649], [6.443, 4.4, 7.572], [5.823, 9.786, 6.622], [7.312, 9.922, 6.034], [7.833, 0.165, 10.612], [1.628, 7.661, 5.853], [5.417, 4.684, 13.031], [7.348, 1.558, 11.255], [0.986, 2.712, 8.68], [5.941, 8.342, 9.18], [6.418, 5.698, 6.58], [5.719, 9.681, 8.251], [3.91, 0.886, 18.997], [3.018, 10.234, 10.463], [4.353, 1.982, 8.258], [0.433, 1.247, 6.197], [5.031, 0.62, 6.149], [8.786, 10.09, 6.586], [0.407, 8.74, 11.496], [5.188, 8.694, 10.585], [5.858, 5.032, 14.514], [1.553, 7.498, 9.09], [9.752, 8.802, 6.323], [9.444, 0.815, 5.734], [1.853, 4.984, 5.758], [4.042, 2.117, 12.066], [9.497, 5.127, 9.334], [3.752, 7.082, 13.405], [0.864, 10.312, 11.8], [2.481, 1.631, 12.354], [7.064, 0.263, 14.161], [6.222, 2.184, 10.212], [0.121, 3.906, 9.327], [8.699, 10.322, 8.202], [7.52, 8.25, 9.444], [8.818, 4.339, 13.348], [6.618, 4.492, 11.965], [10.427, 6.446, 9.009], [1.428, 1.754, 9.894], [2.088, 3.343, 7.692], [4.598, 3.223, 13.092], [8.485, 9.567, 9.636], [4.977, 2.927, 9.427], [8.486, 2.705, 11.301], [7.002, 1.26, 12.832], [5.295, 6.881, 6.722], [10.393, 0.005, 15.347], [7.883, 0.664, 23.621], [7.554, 9.414, 21.807], [4.915, 5.818, 19.148], [7.567, 0.677, 18.297], [8.815, 7.813, 19.768], [10.323, 0.668, 23.57], [5.026, 9.42, 21.611], [5.05, 7.604, 17.924], [2.263, 0.419, 17.997], [1.192, 4.164, 22.096], [2.632, 4.162, 23.623], [5.073, 7.668, 23.569], [9.028, 5.914, 23.196], [8.996, 3.957, 19.483], [7.882, 4.164, 23.625], [2.305, 2.414, 21.808], [10.314, 2.394, 19.462], [7.338, 7.823, 18.267], [1.288, 2.689, 18.033], [7.582, 4.009, 18.039], [6.382, 2.341, 18.016], [2.632, 0.663, 23.622], [2.256, 1.41, 16.103], [3.37, 9.644, 16.613], [1.05, 0.683, 19.855], [7.555, 2.415, 21.809], [3.777, 5.913, 23.197], [3.778, 9.412, 23.196], [6.442, 4.165, 22.098], [8.61, 9.405, 17.831], [9.837, 5.961, 19.571], [10.026, 9.443, 19.516], [2.304, 9.414, 21.808], [6.14, 9.752, 17.805], [6.106, 7.676, 19.986], [5.857, 5.127, 17.468], [0.989, 4.198, 19.998], [2.102, 4.579, 16.362], [6.221, 4.226, 19.89], [10.33, 5.813, 15.094], [3.706, 3.869, 19.001], [5.005, 2.487, 19.519], [1.191, 0.664, 22.097], [9.028, 2.414, 23.198], [10.323, 4.169, 23.567], [10.277, 2.421, 21.612], [0.8, 7.694, 19.925], [7.883, 7.664, 23.622], [1.192, 7.664, 22.094], [9.028, 9.414, 23.197], [2.632, 7.662, 23.62], [10.276, 9.423, 21.611], [10.276, 5.922, 21.611], [4.877, 9.415, 19.449], [8.152, 5.991, 18.328], [8.957, 0.715, 19.758], [1.843, 7.674, 18.1], [2.305, 5.912, 21.808], [5.129, 8.841, 16.1], [6.442, 7.664, 22.096], [0.77, 9.501, 17.897], [6.441, 0.663, 22.096], [3.002, 6.142, 18.775], [7.555, 5.913, 21.81], [10.323, 7.669, 23.567], [3.007, 9.053, 19.112], [3.777, 2.413, 23.198], [5.027, 2.419, 21.614], [5.072, 4.168, 23.569], [5.073, 0.665, 23.568], [5.026, 5.922, 21.613], [7.054, 7.391, 16.176], [5.624, 10.313, 14.837], [0.612, 5.889, 18.076], [9.387, 4.382, 14.946], [6.248, 0.603, 19.973], [9.449, 1.407, 15.833], [1.446, 2.956, 16.263], [7.86, 9.412, 13.836], [1.53, 7.633, 16.108], [1.546, 6.019, 15.355], [6.579, 5.655, 15.914], [0.172, 8.23, 12.975], [2.369, 6.427, 13.853], [2.032, 4.559, 18.489], [9.38, 8.19, 15.031], [10.368, 2.911, 15.398], [2.033, 10.074, 14.543], [9.063, 2.005, 17.57], [8.019, 4.526, 16.098], [3.589, 8.612, 12.616]]}, "structure_after_r2SCAN": {"cell_angstrom": [10.5, 10.5, 29.0], "elements": "O Si O Si O O O Si Si Si Si O O O O O O O Si O O O O O O O O Si Si O O O Si Si Si Si O O O O O Si O Si Si O O Si O O O Si Si Si O O Si O O O O O O O O O O Si Si O O Si O O O Hf Hf O O O O Hf Hf O O Hf O O O Hf Hf O Hf O O O O O O Hf Hf Hf O Hf Hf O O O O O O O O O Hf Hf Hf O O O O Hf Hf O O O Hf O O Hf O Hf Hf O Hf O O O O Hf O O O O O O O Al O Al Al O O Al Al O O Al Ac O Ac O O O", "tags": "00011100100010000111001100100010110000110000111000011111110011111011111012211122112222122111112111222211121111111112222122222211112121212212222211111111111111111111", "positions_angstrom": [[5.39, 8.342, 6.009], [2.246, 3.444, 6.093], [2.34, 6.485, 8.077], [4.264, 9.706, 11.376], [8.94, 5.346, 10.778], [4.798, 0.644, 12.008], [1.194, 2.421, 5.375], [0.856, 8.887, 6.591], [8.269, 4.237, 11.746], [4.861, 2.137, 6.707], [2.404, 6.354, 6.448], [0.125, 1.775, 7.7], [9.767, 8.942, 10.372], [1.341, 10.381, 6.154], [5.27, 7.155, 8.324], [6.27, 3.005, 6.719], [5.158, 4.375, 8.568], [3.929, 2.969, 10.621], [1.989, 0.828, 10.994], [4.673, 6.092, 12.324], [3.773, 2.955, 5.8], [7.704, 4.504, 8.603], [7.888, 1.32, 15.338], [4.654, 7.668, 14.583], [3.962, 6.274, 6.079], [1.108, 8.76, 8.189], [1.651, 7.913, 10.628], [6.443, 4.4, 7.572], [5.823, 9.786, 6.622], [7.312, 9.922, 6.034], [7.835, 0.176, 10.61], [1.628, 7.661, 5.853], [5.479, 4.77, 12.888], [7.402, 1.628, 11.153], [0.986, 2.712, 8.68], [5.941, 8.342, 9.18], [6.418, 5.698, 6.58], [5.719, 9.681, 8.251], [4.151, 1.24, 18.623], [3.111, 10.312, 10.396], [4.353, 1.982, 8.258], [0.433, 1.247, 6.197], [5.031, 0.62, 6.149], [8.786, 10.09, 6.586], [0.458, 8.799, 11.44], [5.242, 8.72, 10.585], [5.948, 5.171, 14.344], [1.553, 7.498, 9.09], [9.752, 8.802, 6.323], [9.444, 0.815, 5.734], [1.853, 4.984, 5.758], [4.111, 2.182, 12.037], [9.535, 5.154, 9.296], [3.864, 7.164, 13.253], [0.916, 10.372, 11.689], [2.562, 1.656, 12.324], [7.134, 0.51, 14.07], [6.248, 2.194, 10.128], [0.121, 3.906, 9.327], [8.699, 10.322, 8.202], [7.527, 8.253, 9.425], [8.886, 4.319, 13.192], [6.657, 4.492, 11.821], [10.468, 6.471, 8.982], [1.484, 1.813, 9.89], [2.088, 3.343, 7.692], [4.638, 3.326, 13.037], [8.483, 9.57, 9.633], [4.987, 2.938, 9.401], [8.552, 2.763, 11.096], [7.072, 1.511, 12.757], [5.295, 6.881, 6.722], [10.476, 0.326, 15.084], [8.103, 1.034, 23.28], [7.775, 9.784, 21.466], [5.077, 6.171, 18.906], [7.731, 1.014, 17.887], [9.028, 8.148, 19.483], [10.544, 1.039, 23.229], [5.247, 9.79, 21.27], [5.152, 7.945, 17.709], [2.437, 0.78, 17.734], [1.413, 4.534, 21.755], [2.852, 4.533, 23.282], [5.294, 8.038, 23.228], [9.249, 6.284, 22.855], [9.22, 4.332, 19.2], [8.103, 4.534, 23.284], [2.526, 2.784, 21.467], [10.481, 2.727, 19.126], [7.541, 8.136, 18.001], [1.482, 2.9, 17.738], [7.792, 4.37, 17.787], [6.579, 2.714, 17.695], [2.853, 1.033, 23.281], [2.46, 1.654, 15.819], [3.477, 9.773, 16.446], [1.244, 1.032, 19.561], [7.775, 2.785, 21.468], [3.998, 6.283, 22.856], [3.999, 9.782, 22.855], [6.663, 4.535, 21.756], [8.798, 9.693, 17.514], [10.107, 6.326, 19.22], [10.218, 9.778, 19.183], [2.525, 9.784, 21.467], [6.33, 10.041, 17.474], [6.335, 8.037, 19.684], [6.057, 5.511, 17.255], [1.209, 4.575, 19.628], [2.261, 4.834, 16.156], [6.44, 4.575, 19.59], [10.435, 6.062, 14.858], [3.908, 4.223, 18.684], [5.212, 2.839, 19.178], [1.412, 1.034, 21.756], [9.249, 2.784, 22.857], [10.544, 4.539, 23.225], [10.498, 2.791, 21.271], [1.036, 8.056, 19.581], [8.104, 8.034, 23.281], [1.413, 8.034, 21.753], [9.248, 9.784, 22.856], [2.853, 8.032, 23.279], [10.497, 9.793, 21.269], [10.497, 6.293, 21.27], [5.069, 9.785, 19.132], [8.447, 6.354, 17.962], [9.15, 1.052, 19.368], [2.148, 8.096, 17.754], [2.525, 6.282, 21.467], [5.266, 9.033, 15.86], [6.663, 8.034, 21.755], [0.962, 9.844, 17.577], [6.662, 1.033, 21.755], [3.183, 6.492, 18.49], [7.776, 6.283, 21.469], [10.544, 8.039, 23.226], [3.185, 9.452, 18.924], [3.998, 2.783, 22.857], [5.248, 2.79, 21.273], [5.293, 4.538, 23.228], [5.294, 1.036, 23.227], [5.247, 6.293, 21.271], [7.126, 7.676, 15.918], [5.672, 10.585, 14.679], [0.846, 6.299, 17.707], [9.523, 4.632, 14.719], [6.468, 0.965, 19.622], [9.587, 1.728, 15.57], [1.644, 3.194, 15.976], [7.922, 9.673, 13.715], [1.693, 7.927, 15.771], [1.631, 6.26, 15.153], [6.69, 5.935, 15.655], [0.282, 8.332, 12.934], [2.515, 6.447, 13.666], [2.246, 4.936, 18.133], [9.47, 8.474, 14.942], [10.546, 3.197, 15.15], [2.11, 10.188, 14.349], [9.233, 2.414, 17.279], [8.146, 4.834, 15.834], [3.634, 8.703, 12.526]]}, "run_times": ["melt and quench of 2 cells with the learned potential PET-MAD, 64 runs (164 atoms): 2,962 to 7,570 s each on 4 vCPUs (AMD EPYC).", "r²SCAN relaxation, 128 runs (164 atoms): 256 to 1,338 s each on 16 vCPUs (AMD EPYC, Intel Xeon).", "HSE06 single point, 4 runs (164 atoms): 573 to 1,251 s each on 16 vCPUs (AMD EPYC, Intel Xeon)."]}